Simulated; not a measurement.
{"material": "amorphous Si₉₄N₆ at 2.399 g/cm³", "nominal_atomic_percent": {"N": 6.0, "Si": 94.0}, "how_its_cells_were_made": "Learned potentials (NEPs) cooled 6 melts of about 100 atoms (starting temperature 2000 to 2200 K) at 3.7 to 14 K/ps, at the stated density. Of several coolings of each, the amorphous one of lowest energy was annealed by the learned potential PET-MAD. The amorphous ones were 6 from NEP89. VASP, in r²SCAN+rVV10 without spin, then relaxed each glass's atoms at 0 K. Springs hindered gas molecules from forming while it was hot. The density is an input. So fast a quench leaves far more dangling bonds than a real film has, and the composition may really crystallise or unmix.", "cell": "Number 1 of 6. One cell's values scatter about the glass's.", "atoms_in_the_cell": {"N": 6, "Si": 94}, "structure": {"method": "A learned potential's quench, last relaxed in r²SCAN+rVV10 by our DFT code.", "cubic_cell_side_angstrom": 12.354, "positions_angstrom": {"N": [[1.24, 11.48, 4.9], [9.57, 7.77, 12.08], [8.36, 0.29, 11.53], [7.14, 11.09, 1.43], [8.0, 9.92, 11.57], [6.92, 8.14, 1.03]], "Si": [[9.23, 9.0, 4.65], [7.34, 12.24, 10.12], [0.3, 2.65, 3.83], [4.86, 11.17, 8.43], [7.1, 1.39, 8.33], [6.16, 9.46, 7.21], [9.25, 2.04, 7.84], [4.12, 0.34, 6.72], [10.08, 6.16, 11.65], [3.63, 1.0, 4.49], [9.73, 6.69, 4.42], [5.69, 3.2, 8.78], [1.28, 0.26, 8.94], [12.16, 6.37, 4.12], [4.17, 10.37, 0.03], [8.56, 5.57, 2.71], [2.8, 8.51, 5.38], [6.55, 12.32, 2.53], [10.26, 2.58, 1.21], [12.05, 3.65, 7.16], [2.66, 11.51, 1.43], [4.82, 3.92, 10.86], [1.93, 4.99, 11.35], [0.5, 8.15, 5.43], [2.3, 5.12, 1.32], [4.55, 2.45, 2.93], [1.67, 9.49, 2.34], [6.08, 9.65, 1.4], [7.89, 8.26, 11.93], [0.33, 10.15, 4.16], [9.73, 5.8, 6.62], [0.39, 1.43, 7.1], [4.54, 4.36, 4.2], [10.4, 4.97, 1.25], [0.24, 12.06, 0.64], [0.2, 6.12, 1.82], [3.67, 2.5, 7.63], [12.35, 2.01, 0.32], [3.53, 9.3, 8.85], [8.05, 3.46, 3.59], [6.6, 6.46, 1.53], [0.63, 7.34, 9.07], [4.29, 6.03, 2.5], [0.59, 8.2, 0.69], [3.22, 1.5, 1.25], [6.69, 2.83, 12.17], [4.17, 7.64, 10.42], [2.61, 8.7, 11.75], [7.5, 12.16, 4.69], [11.85, 4.02, 9.46], [12.17, 5.99, 10.71], [10.5, 10.66, 3.52], [11.32, 10.6, 7.81], [6.29, 4.93, 7.38], [4.34, 11.64, 3.11], [5.24, 9.55, 3.53], [4.32, 1.63, 11.49], [9.98, 9.02, 6.89], [9.95, 3.51, 6.17], [8.49, 10.25, 9.9], [6.69, 2.25, 2.08], [8.09, 8.63, 8.25], [3.45, 8.12, 3.22], [8.4, 11.27, 0.26], [6.72, 5.16, 11.82], [8.58, 5.07, 10.25], [7.02, 9.86, 5.04], [1.5, 2.96, 1.82], [2.76, 6.09, 9.39], [9.74, 3.06, 9.87], [6.49, 3.58, 5.39], [10.54, 10.91, 1.18], [0.21, 11.58, 10.73], [6.47, 7.04, 10.34], [3.03, 4.28, 5.98], [1.05, 2.93, 10.77], [0.78, 4.48, 5.29], [5.13, 11.85, 10.73], [1.3, 0.87, 4.99], [8.83, 1.96, 11.75], [2.74, 1.83, 9.69], [1.38, 10.57, 7.88], [2.57, 10.82, 5.87], [10.66, 0.34, 6.95], [9.82, 0.23, 4.71], [10.87, 8.98, 12.12], [4.26, 8.02, 7.05], [4.07, 5.76, 7.45], [8.0, 6.27, 8.3], [10.19, 2.4, 3.81], [10.81, 10.28, 10.08], [6.27, 1.21, 6.11], [11.55, 7.29, 7.2], [1.25, 9.44, 9.97]]}}, "density": {"method": "It's an input.", "g_per_cm3": 2.4}, "pressure": {"method": "The static pressure at that density, in r²SCAN+rVV10 by our DFT code.", "known_error": "It was within 1.5 GPa of VASP's in 19 films. It depends on the quench, and isn't a prediction of a deposited film's stress.", "gpa": 0.3}, "thermal_conductivity": {"method": "Calculated by the harmonic theory of Allen and Feldman, in r²SCAN+rVV10 without spin, by our plane-wave PAW DFT code. That relaxed the cell's atoms again at its volume, to 0.003 eV/Å, and found its force constants by perturbation theory, at 500 eV and the k-point (¼, ¼, ¼). They were interpolated to 4×4×4 wavevectors. The long-ranged forces of the Born charges are left out in this cell, where the filled and empty levels at that k-point, which may be a defect's, lie within 0.5 eV, and the levels there are smeared by 0.05 eV. A mode's diffusivity sums its couplings to the others by the heat flux, and we gave that sum's delta function a Gaussian's standard deviation of 1.1 meV, which is four spacings of the lower half of the modes. The modes have Bose–Einstein statistics, and the structure is frozen at every temperature. Anharmonicity, the long free paths of sound waves, any electrons' heat and a film's interfaces are left out.", "known_error": "It failed its check, and can read far too low. For 17 films of silicon nitride, silicon and carbon at room temperature, it gave a median 0.7 of the measured value, and 0.4 to 1.0 for eight in ten. It told them apart no better than one constant does. Hydrogenated silicon came out at a third of the measured value, and a bulk diamond-like carbon at under a tenth. Three carbon films read 0.8 to 1.5 at room temperature, and 0.4 to 0.9 at 100 K.", "cautions": ["Some of these results are doubtful; see the notes after them."], "at_300_k_w_per_m_k": 0.732, "along_x_y_and_z_at_300_k_w_per_m_k": [0.725, 0.737, 0.734], "by_temperature_w_per_m_k": {"100 K": 0.436, "150 K": 0.576, "200 K": 0.656, "250 K": 0.703, "300 K": 0.732, "400 K": 0.764, "500 K": 0.78, "600 K": 0.789}, "notes_on_the_results": {"cautions": ["In this cell, halving or doubling the Gaussian changes the value at 100 K by 13%."]}}, "run_times": ["r²SCAN+rVV10 relaxation, perturbation theory and Allen–Feldman sums in our DFT code (100 atoms): 1,842 s on 16 vCPUs (AMD EPYC)."]}